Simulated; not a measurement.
{"material": "amorphous Si₆₄Ba₃₆ oxynitride with 49% N", "family": "silicate glasses and oxynitrides", "design": {"base": "Si", "second": "Ba", "second_percent": 36, "third": null, "third_percent": 0, "fourth": null, "fourth_percent": 0, "nitrogen": 49}, "nominal_atomic_percent": {"Ba": 15.54, "N": 27.85, "O": 28.99, "Si": 27.62}, "method": "One cell of this glass, which learned potentials quenched from the melt and DFT then relaxed. One cell's values scatter about the glass's. Springs kept the hot anions from pairing. So fast a quench leaves more disorder than a real glass has, and the composition may really crystallise or unmix. VASP then calculated the cells in r²SCAN+rVV10 at one k-point, without spin. A cell counts as relaxed if no force is over 0.15 eV/Å. A learned potential proposes how the ions follow a strain or a field, and directions in which it slides are pinned. That can leave one cell's modulus a fifth too high. The moduli are Voigt's averages, an upper bound. Neighbours are counted within 1.32 times the cation's usual distance to its three nearest anions, and their means are over the cations. The mean bond length averages each kind of bond's median. The formation energy is from the elements' crystals and molecules, whose runs had their own cutoff and k-meshes, with no correction. The electrons' responses are plain r²SCAN's. The spectrum is of independent electrons on a finer mesh, with the empty bands raised by HSE06's shift. Tauc's line is fitted where α is 30,000 to 200,000 per cm, and no gap is given where it ends well below the cells' lowest transitions. The index is at 633 nm, from ε∞ in a finite field, with that spectrum's dispersion.", "check_against_measurements": {"summary": "Against measurements on dense films and bulk glasses of oxides and oxynitrides, this method's mean error, and its root-mean-square error in a change, were: density 1% low and 5% (45 cases); Young's modulus 18% low and 21% (29 cases); index 1% high and 3% (34 cases); dielectric constant κ 3% low and 37% (76 cases); Tauc gap 13% low and 23% (31 cases, and 1 with no value). Over amorphous materials of all sorts, they were 1% high and 2% for 50 bond lengths, and 1% high and 13% for 53 coordination numbers. No formation energy or thermal conductivity was compared.", "properties": {"density": {"bar": "met", "least_change_taken_as_resolved": "12%"}, "Young's modulus": {"bar": "missed, with an error in a change of 21% (23% among films), against a bar of 11% and 64% for predicting no change", "least_change_taken_as_resolved": "26%"}, "refractive index": {"bar": "missed, with an error in a change of 4.1% among films, against a bar of 3.5% and 19% for predicting no change", "least_change_taken_as_resolved": "7%"}, "dielectric constant κ": {"bar": "missed, with an error in a change of 37% (45% among films), against a bar of 15% and 90% for predicting no change", "least_change_taken_as_resolved": "57%"}, "Tauc gap": {"bar": "missed, with an error in a change of 23%, against a bar of 9% and 39% for predicting no change", "least_change_taken_as_resolved": "26%"}, "mean bond length": {"bar": "missed, with an error in a change of 2.7% among films, against a bar of 2% and 22% for predicting no change", "least_change_taken_as_resolved": "4%"}, "mean coordination number": {"bar": "missed, with an error in a change of 13% (15% among films), against a bar of 10% and 69% for predicting no change", "least_change_taken_as_resolved": "17%"}}}, "atoms_in_the_cell": {"Ba": 16, "N": 28, "O": 30, "Si": 28}, "density_g_per_cm3": 4.035, "youngs_modulus_gpa": 76.111, "mean_coordination": 5.455, "mean_bond_length_angstrom": 2.353, "formation_energy_ev_per_atom": -2.182, "static_dielectric_constant": 11.079, "refractive_index": 1.85, "tauc_gap_ev": 3.883, "bulk_modulus_gpa": 58.854, "shear_modulus_gpa": 29.628, "electronic_dielectric_constant": 3.323, "hse06_gap_between_levels_at_gamma_ev": 3.574, "failures": [], "structure_from_the_learned_potential": {"cubic_cell_side_angstrom": 11.701, "positions_angstrom": {"Ba": [[8.867, 10.72, 2.801], [1.214, 6.085, 7.113], [4.625, 2.043, 0.438], [5.364, 0.377, 4.841], [7.267, 4.28, 8.989], [4.303, 4.012, 6.753], [1.566, 0.255, 7.01], [1.117, 7.093, 3.151], [0.071, 2.302, 10.231], [1.016, 11.006, 0.606], [6.838, 10.402, 11.334], [9.438, 5.441, 0.939], [3.944, 8.731, 0.775], [9.264, 0.38, 6.767], [8.87, 6.44, 6.184], [5.021, 5.425, 3.353]], "N": [[9.612, 8.409, 4.748], [10.746, 7.59, 8.283], [1.395, 0.414, 3.777], [10.849, 4.38, 5.852], [4.676, 1.31, 9.269], [1.597, 9.177, 7.725], [2.861, 10.323, 5.287], [6.121, 6.674, 1.146], [4.405, 4.577, 0.579], [3.294, 2.589, 4.052], [6.162, 8.881, 9.344], [10.444, 8.065, 1.957], [7.009, 4.215, 11.565], [0.705, 3.897, 3.467], [7.264, 1.256, 11.385], [5.873, 6.613, 7.426], [10.726, 10.859, 4.575], [10.236, 5.89, 3.578], [10.147, 10.168, 0.065], [3.262, 7.526, 5.956], [10.68, 0.895, 2.506], [11.107, 3.314, 1.061], [8.451, 2.668, 1.766], [9.588, 0.326, 9.666], [5.542, 6.113, 10.104], [0.676, 8.439, 5.32], [2.002, 2.09, 1.544], [3.642, 7.651, 8.68]], "O": [[1.505, 3.058, 6.072], [6.304, 9.273, 2.095], [10.771, 9.908, 6.899], [3.244, 4.985, 8.749], [3.874, 10.403, 8.776], [11.18, 1.62, 5.288], [2.714, 5.065, 4.954], [7.477, 1.668, 8.699], [3.615, 0.112, 2.914], [8.103, 6.883, 9.086], [11.452, 10.135, 9.348], [7.993, 7.28, 2.975], [2.919, 6.412, 10.979], [6.256, 11.261, 7.846], [2.084, 0.555, 9.741], [7.79, 1.325, 4.132], [11.265, 2.329, 7.746], [10.045, 7.46, 10.935], [2.146, 9.631, 2.57], [7.084, 3.952, 3.973], [5.153, 9.168, 6.826], [9.768, 3.208, 3.632], [8.17, 8.39, 0.61], [1.598, 4.726, 0.874], [8.985, 9.357, 9.466], [3.156, 6.571, 1.878], [4.096, 11.281, 11.306], [9.014, 2.836, 10.599], [2.213, 9.228, 10.536], [5.807, 1.967, 6.834]], "Si": [[9.641, 7.467, 3.343], [6.376, 7.245, 8.995], [2.444, 10.732, 3.714], [11.575, 9.078, 8.076], [5.802, 5.422, 0.066], [9.831, 8.577, 0.504], [2.201, 8.867, 5.936], [8.367, 1.341, 10.093], [10.941, 9.343, 5.264], [3.029, 5.51, 0.666], [11.54, 2.915, 6.277], [2.695, 9.017, 9.056], [7.064, 7.882, 1.748], [3.636, 0.117, 9.854], [10.155, 2.386, 2.075], [8.043, 2.793, 3.496], [10.833, 4.468, 4.158], [2.551, 1.463, 3.021], [11.417, 0.533, 3.977], [10.037, 10.488, 10.117], [5.933, 1.162, 8.219], [5.466, 9.872, 8.231], [0.971, 3.442, 1.737], [2.071, 3.653, 4.554], [9.503, 7.789, 9.402], [7.806, 2.789, 0.2], [4.496, 7.62, 7.067], [3.825, 6.208, 9.617]]}}, "structure_relaxed_by_dft": {"cubic_cell_side_angstrom": 11.663, "positions_angstrom": {"Ba": [[8.936, 10.726, 2.763], [1.409, 6.048, 7.126], [4.824, 2.067, 1.082], [5.573, 10.669, 4.703], [6.027, 3.843, 9.24], [4.302, 3.192, 6.323], [1.529, 0.233, 6.976], [1.038, 7.115, 3.073], [0.008, 2.316, 10.142], [1.073, 11.071, 0.513], [6.95, 10.6, 11.3], [9.368, 5.473, 0.928], [4.01, 8.717, 0.675], [9.159, 0.359, 6.581], [8.872, 6.391, 6.438], [4.86, 5.549, 3.461]], "N": [[9.616, 8.376, 4.896], [10.791, 7.599, 8.359], [1.46, 0.496, 3.923], [10.668, 4.324, 5.797], [4.593, 1.418, 8.672], [1.662, 9.175, 7.73], [2.98, 10.258, 5.24], [6.037, 6.755, 1.31], [4.386, 4.567, 0.612], [3.196, 2.843, 3.964], [6.146, 8.762, 9.64], [10.329, 8.153, 2.065], [7.04, 4.33, 0.062], [0.54, 3.914, 3.399], [6.981, 1.554, 10.919], [6.009, 6.651, 7.55], [10.81, 10.779, 4.529], [10.06, 5.895, 3.557], [10.057, 10.239, 0.083], [3.463, 7.559, 5.948], [10.749, 0.901, 2.49], [11.017, 3.273, 0.973], [8.382, 2.321, 1.575], [9.435, 0.373, 9.575], [5.506, 6.167, 10.257], [0.779, 8.398, 5.316], [1.968, 2.066, 1.573], [3.658, 7.629, 8.683]], "O": [[1.439, 3.138, 5.986], [6.213, 9.374, 2.245], [10.846, 9.917, 6.908], [3.614, 4.894, 8.589], [3.941, 10.37, 8.859], [11.079, 1.63, 5.225], [2.484, 5.256, 4.866], [7.461, 1.772, 8.288], [3.687, 0.247, 3.037], [8.166, 6.846, 9.234], [11.44, 10.205, 9.363], [7.878, 7.443, 3.138], [2.797, 6.22, 10.812], [6.483, 11.09, 8.387], [2.125, 0.655, 9.623], [7.857, 1.147, 4.031], [11.26, 2.266, 7.681], [10.057, 7.525, 11.024], [2.206, 9.74, 2.514], [6.723, 3.612, 3.565], [5.317, 9.179, 7.001], [9.56, 3.231, 3.45], [8.088, 8.475, 0.709], [1.55, 4.692, 0.876], [8.978, 9.347, 9.449], [3.082, 6.62, 1.755], [4.276, 11.65, 11.163], [8.968, 2.929, 10.415], [2.235, 9.219, 10.548], [5.899, 1.054, 6.32]], "Si": [[9.54, 7.501, 3.45], [6.478, 7.172, 9.157], [2.495, 10.785, 3.717], [11.603, 9.092, 8.121], [5.795, 5.482, 0.232], [9.765, 8.65, 0.585], [2.307, 8.827, 5.921], [8.258, 1.513, 9.78], [10.987, 9.3, 5.3], [2.97, 5.463, 0.618], [11.443, 2.909, 6.222], [2.744, 9.031, 9.065], [6.992, 7.978, 1.864], [3.713, 0.364, 9.697], [10.088, 2.307, 1.968], [7.896, 2.577, 3.288], [10.627, 4.449, 4.104], [2.535, 1.554, 3.089], [11.428, 0.539, 3.974], [9.973, 10.537, 10.075], [6.009, 0.926, 7.912], [5.537, 9.763, 8.5], [0.898, 3.402, 1.7], [1.903, 3.821, 4.462], [9.532, 7.788, 9.468], [7.776, 2.844, 0.049], [4.624, 7.592, 7.146], [3.875, 6.168, 9.571]]}}, "run_times": ["melt and quench on the learned potential PET-MAD-S 1.6 (with VASP's single points, to correct its pressure), 6 runs (99 to 102 atoms): 5,665 to 8,464 s each on 4 vCPUs (AMD EPYC).", "r²SCAN+rVV10 relaxation in VASP, 6 runs (99 to 102 atoms): 362 to 2,403 s each on 16 vCPUs (AMD EPYC).", "r²SCAN response to a field in VASP, 4 runs (99 to 102 atoms): 1,705 to 1,899 s each on 16 vCPUs (AMD EPYC).", "r²SCAN+rVV10 force constants in VASP, 4 runs (99 to 102 atoms): 502 to 885 s each on 16 vCPUs (AMD EPYC, Intel Xeon).", "r²SCAN+rVV10 elastic constants in VASP, 6 runs (99 to 102 atoms): 849 to 1,385 s each on 16 vCPUs (AMD EPYC, Intel Xeon).", "HSE06 levels in VASP, 4 runs (99 to 102 atoms): 196 to 296 s each on 16 vCPUs (AMD EPYC, Intel Xeon).", "r²SCAN optical spectrum in VASP, 4 runs (99 to 102 atoms): 685 to 1,189 s each on 16 vCPUs (AMD EPYC)."]}